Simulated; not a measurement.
{"material": "amorphous Si₅₇Al₄₃ oxynitride with 10% N", "nominal_atomic_percent": {"Al": 15.93, "N": 6.3, "O": 56.67, "Si": 21.11}, "how_its_cells_were_made": "The learned potential PET-MAD-S 1.6 cooled 6 melts of about 101 atoms (starting temperature 3900 to 4200 K) at 86 to 93 K/ps, with its pressure corrected to DFT's, to 45% of their starting temperature, and then to 300 K in a few ps. VASP, in r²SCAN+rVV10 without spin, then relaxed each glass's atoms and volume at 0 K. Springs kept the hot anions from pairing. So fast a quench leaves more disorder than a real glass has, and the composition may really crystallise or unmix.", "cell": "Number 5 of 6. One cell's values scatter about the glass's.", "atoms_in_the_cell": {"Al": 15, "N": 7, "O": 56, "Si": 22}, "structure": {"method": "A learned potential's quench, last relaxed in r²SCAN+rVV10 by our DFT code.", "cubic_cell_side_angstrom": 10.897, "positions_angstrom": {"Al": [[7.45, 6.62, 1.37], [1.55, 3.22, 6.53], [9.56, 2.74, 0.63], [7.08, 6.95, 9.58], [7.6, 0.41, 4.41], [1.65, 9.78, 3.74], [7.33, 3.14, 2.24], [3.05, 1.36, 9.17], [0.69, 5.65, 0.33], [2.13, 1.74, 3.73], [2.26, 5.73, 5.65], [2.61, 0.19, 6.22], [8.84, 5.69, 7.66], [3.01, 9.56, 1.16], [4.74, 0.74, 3.04]], "N": [[6.16, 2.04, 3.23], [7.7, 5.01, 2.1], [10.24, 5.46, 3.55], [0.69, 2.69, 7.99], [4.33, 6.79, 2.14], [4.4, 8.8, 0.22], [2.94, 6.07, 4.03]], "O": [[3.38, 2.17, 2.53], [4.1, 0.1, 9.64], [6.27, 8.84, 6.37], [7.61, 1.58, 5.75], [0.03, 0.43, 9.55], [10.24, 4.6, 0.98], [9.38, 5.91, 6.02], [7.99, 3.78, 7.27], [2.97, 0.17, 3.86], [3.76, 2.36, 7.96], [7.47, 5.21, 9.13], [8.29, 9.83, 7.81], [0.23, 10.35, 3.01], [2.11, 1.86, 5.54], [4.32, 10.88, 1.46], [10.38, 1.08, 1.08], [7.71, 2.43, 0.62], [4.9, 4.39, 3.43], [10.32, 0.42, 6.96], [3.22, 4.4, 1.42], [4.37, 8.39, 4.61], [4.78, 2.82, 5.57], [5.46, 4.37, 7.65], [5.14, 2.68, 0.54], [1.96, 0.43, 7.9], [9.89, 9.52, 0.2], [0.12, 7.15, 10.51], [8.78, 0.71, 3.16], [1.21, 4.5, 10.05], [6.56, 2.56, 9.19], [1.55, 10.25, 0.55], [10.24, 5.09, 8.39], [2.99, 4.4, 6.63], [2.65, 8.73, 2.72], [9.78, 7.55, 1.99], [0.49, 1.96, 3.32], [4.2, 10.47, 6.3], [6.32, 8.5, 9.09], [0.52, 7.91, 4.16], [8.59, 10.08, 5.22], [8.4, 7.26, 10.82], [6.6, 8.07, 1.86], [5.85, 10.55, 4.24], [9.85, 2.93, 9.88], [6.39, 0.32, 10.77], [9.16, 3.04, 2.45], [1.65, 7.14, 6.42], [7.94, 7.22, 7.87], [1.21, 6.41, 1.87], [2.69, 2.18, 10.72], [6.02, 6.47, 0.07], [0.85, 4.57, 5.57], [9.55, 3.38, 5.25], [7.03, 3.99, 4.86], [10.34, 8.71, 6.62], [1.59, 9.69, 5.53]], "Si": [[5.18, 9.56, 5.42], [10.18, 4.88, 5.13], [9.35, 10.03, 6.6], [9.33, 4.68, 2.35], [8.05, 3.08, 5.77], [6.82, 3.93, 8.42], [3.61, 7.54, 3.47], [4.31, 3.46, 6.99], [0.4, 1.02, 8.11], [3.78, 5.29, 2.69], [0.08, 10.71, 0.13], [9.85, 7.92, 0.36], [6.4, 1.94, 10.68], [7.15, 8.68, 7.72], [5.28, 7.62, 1.01], [0.05, 3.85, 9.12], [4.98, 10.38, 10.81], [10.33, 0.84, 2.81], [5.68, 3.28, 4.29], [3.55, 2.84, 1.0], [0.08, 6.87, 2.92], [0.73, 8.27, 5.8]]}}, "density": {"method": "The volume that VASP's r²SCAN+rVV10 gave after the learned potential's quench.", "known_error": "It was 4% from the measured density (root mean square) in 45 oxide glasses and dense films.", "g_per_cm3": 2.59}, "thermal_conductivity": {"method": "Calculated by the harmonic theory of Allen and Feldman, in r²SCAN+rVV10 without spin, by our plane-wave PAW DFT code. That relaxed the cell's atoms again at its volume, to 0.003 eV/Å, and found its force constants by perturbation theory, at 500 eV and Γ. They were interpolated to 4×4×4 wavevectors, with the long-ranged forces of the Born charges. A mode's diffusivity sums its couplings to the others by the heat flux, and we gave that sum's delta function a Gaussian's standard deviation of 1.6 meV, which is four spacings of the lower half of the modes. The modes have Bose–Einstein statistics, and the structure is frozen at every temperature. Anharmonicity, the long free paths of sound waves, any electrons' heat and a film's interfaces are left out.", "known_error": "It usually reads low, and it failed its check on films. For about 55 bulk oxide glasses at room temperature, it gave a median 0.8 of the measured value, and 0.65 to 1.1 for eight in ten. About a quarter of those were measured as diffusivities, which we multiplied by our own heat capacities. For 19 oxide and nitride films the median was 0.8 too, but that range was 0.5 to 1.6, and it predicted the changes between one laboratory's films no better than assuming none. In–Zn and In–Ga–Zn oxides read 0.45 to 0.75, and no oxide of Hf or Zr could be checked. Other temperatures are nearly unchecked, and the cold values can be much lower still, as Si₃N₄'s was at 100 K.", "at_300_k_w_per_m_k": 1.03, "along_x_y_and_z_at_300_k_w_per_m_k": [0.969, 1.03, 1.09], "by_temperature_w_per_m_k": {"100 K": 0.453, "150 K": 0.669, "200 K": 0.827, "250 K": 0.943, "300 K": 1.03, "400 K": 1.15, "500 K": 1.22, "600 K": 1.26}}, "dielectric_response": {"method": "Perturbation theory in r²SCAN+rVV10 by our DFT code, on a shifted 2×2×2 mesh, with the ions' part from the harmonic modes at Γ. One soft mode can dominate that part in a cell.", "known_error": "These weren't themselves checked against measurements. In 356 oxide cells both constants were a median 2% above those of a method in VASP, whose static constant erred by about 25% against measured oxides. That one was 1.6 to 1.8 times too high for five of nine films with much La or Zr, and only 0.4 to 0.6 of the four highest measured constants, those of Nb₂O₅, SrTa₂O₆, LaLuO₃ and a bismuth borate.", "electronic_dielectric_constant": 2.53, "static_dielectric_constant": 5.88, "mean_born_charges_e": {"Al": 2.72, "N": -2.0, "O": -1.72, "Si": 3.16}}, "run_times": ["r²SCAN+rVV10 relaxation, perturbation theory with a field and Allen–Feldman sums in our DFT code (100 atoms): 386 s on 16 vCPUs (AMD EPYC)."]}